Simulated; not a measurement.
{"formula": "Ag3(AsF6)Cl2", "space_group": "C2/m", "property": "Bader charges", "method": {"name": "r²SCAN, with Bader's analysis of the density", "program": "our DFT code", "known_error": "In our tests on over 100 crystals, our DFT code's and VASP's mean charges of an element differed by 0.01 e in the median, and by about 0.3 e at most, in perchlorates, where our DFT code's match a calculation with all the electrons."}, "notes": ["Sites are numbered by element in the order of the structure's list, and are given only where an element's atoms differ by 0.05 e or more.", "A Bader charge is not an oxidation state: in a salt it's usually smaller, and in an alloy it also counts how the atoms share the space.", "Our own script averages the atoms' charges, and gives any maximum of the density on a bond between two like atoms of a non-metal or metalloid to those atoms.", "The remaining notes are on the crystal's structure and ground state.", "r²SCAN puts Cu's and Ag's filled d levels too high, so such a compound's gap is typically 1 to 2 eV too narrow, and can close."], "structure": {"cell": {"a": 13.465, "b": 6.637, "c": 4.651, "beta": 94.53}, "sites": [["Ag", "2a", 0, 0, 0], ["Ag", "4f", 0.25, 0.25, 0.5], ["As", "2d", 0, 0.5, 0.5], ["Cl", "4i", 0.1842, 0, 0.1413], ["F", "4i", 0.4058, 0, 0.7345], ["F", "8j", 0.0636, 0.3129, 0.7041]], "relaxed_in": "r²SCAN", "starting_structure": "a calculated one from the Alexandria database"}, "values": {"mean_charges_e": {"Ag": 0.68, "As": 3.25, "Cl": -0.53, "F": -0.7}, "charges_of_unlike_sites_e": {"Ag1": 0.72, "Ag2": 0.66}, "mean_basin_volumes_Å3": {"Ag": 21.6, "As": 5.0, "Cl": 27.3, "F": 13.8}}, "ground_state": {"method": "r²SCAN", "program": "our DFT code", "energy_above_hull_meV_per_atom": 1, "magnetic_order": "none"}, "run_times": {"this_property": ["Our DFT code, r²SCAN single point with Bader charges (12 atoms, 192 k-points): 43 s on 4 vCPUs (Intel Xeon)."]}}